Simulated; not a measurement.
{"formula": "SrAuScSe3", "space_group": "C2/m", "property": "relaxed structure and formation energy", "method": {"name": "r²SCAN", "program": "dft", "known_error": "On compounds other than oxides and halides in our tests, it missed measured formation enthalpies by 0.06 eV per atom and volumes by 1.6% on average. Its competing phases and elements may have used any of our builds. Put on one zero, their energies agreed within 0.13 meV per atom in nine of ten, but about one magnetic run in fifty ended in another state."}, "notes": ["A learned potential took the relaxation's first steps, and DFT finished it. No distortion of lower symmetry was looked for, except any that an order of spins or orbitals brings, so the crystal may be unstable against one.", "The hull is built from a list of measured and predicted phases of these elements, in the same method. Most of those were relaxed by a learned potential and then loosely by DFT, which in a few left the potential's cell as it was.", "In our tests the cohesive energies of 22 transition metals missed by 0.4 eV per atom on average, and a compound carries its elements' errors in proportion.", "A label such as Se1 counts that element's sites, in the structure's order.", "Our list of phases has no other structure of this formula, so none was compared."], "caution": "Some of these results are doubtful; see the notes after them.", "values": {"formation_energy_eV_per_atom": -1.528, "energy_above_hull_meV_per_atom": 119, "cohesive_energy_eV_per_atom": 4.33, "band_gap_eV": 0.09, "gap_is_direct": true, "least_direct_gap_eV": 0.09, "density_g_per_cm3": 6.42, "volume_Å3_per_atom": 24.43, "magnetic_order": "none", "formation_energy_with_spin_orbit_eV_per_atom": -1.521, "band_gap_with_spin_orbit_eV": 0.0, "states_at_fermi_level_with_spin_orbit_per_eV_per_atom": 0.002, "dimensions_of_bonding": 3, "is_polar": false, "nearest_neighbours_Å": {"Au–Se": 2.56, "Sc–Se": 2.72, "Sr–Se": 3.04}, "neighbours": {"Sr": "7 Se (2 at 3.04, 2 at 3.15 and 3 at 3.23 Å)", "Au": "4 Se (1 at 2.56, 1 at 2.66 and 2 at 2.70 Å) and 2 Sc at 3.23 Å [AuSe₄ tetrahedron, angles 95 to 119°]", "Sc": "6 Se at 2.72 to 2.95 Å and 2 Au at 3.23 Å [ScSe₆ octahedron, angles 83 to 101°]", "Se1": "4 Au at 2.70 Å and 2 Sc at 2.95 Å", "Se2": "2 Au at 2.66 Å (180° apart) and 4 Sr at 3.04 Å", "Se3": "1 Au at 2.56 Å, 2 Sc at 2.77 Å and 3 Sr at 3.23 Å", "Se4": "3 Sc (2 at 2.72 and 1 at 2.78 Å) and 2 Sr at 3.15 Å"}, "shortest_distances_of_other_pairs_Å": {"Au–Au": 3.65, "Sr–Au": 3.73, "Sr–Sr": 3.98, "Sc–Sc": 3.98}, "lowest_mixture_of_other_formulas": [{"formula": "SrSc2Se4", "space_group": "Pnma", "share_of_atoms": 0.583, "formation_energy_eV_per_atom": -2.106, "structure_is_by_analogy": true}, {"formula": "AuSe", "space_group": "C2/m", "share_of_atoms": 0.167, "formation_energy_eV_per_atom": -0.132, "structure_is_from": "the Materials Project"}, {"formula": "SrSe", "space_group": "Fm-3m", "share_of_atoms": 0.167, "formation_energy_eV_per_atom": -2.376, "structure_is_from": "the Materials Project"}, {"formula": "Au", "share_of_atoms": 0.083}], "energy_above_that_mixture_meV_per_atom": 119}, "structure": {"cell": {"a": 17.964, "b": 3.979, "c": 8.337, "beta": 100.32}, "sites": [["Sr", "4i", 0.1292, 0, 0.5811], ["Au", "4i", 0.4537, 0, 0.7863], ["Sc", "4i", 0.1663, 0, 0.0918], ["Se", "2a", 0, 0, 0], ["Se", "2d", 0, 0.5, 0.5], ["Se", "4i", 0.3116, 0, 0.6741], ["Se", "4i", 0.3232, 0, 0.1256]], "relaxed_in": "r²SCAN", "before_relaxation": {"source": "a calculated one from the Open Quantum Materials Database", "space_group": "C2/m", "cell": {"a": 17.897, "b": 3.977, "c": 8.337, "beta": 100.5}, "sites": [["Sr", "4i", 0.1295, 0, 0.5814], ["Au", "4i", 0.4543, 0, 0.7858], ["Sc", "4i", 0.1661, 0, 0.092], ["Se", "2a", 0, 0, 0], ["Se", "2d", 0, 0.5, 0.5], ["Se", "4i", 0.3102, 0, 0.6726], ["Se", "4i", 0.3235, 0, 0.1263]]}}, "notes_on_the_results": {"notes": ["The values with spin–orbit coupling rest on a further run, with no atom moved. All the others leave it out. The states at the Fermi level that it has with the coupling are averaged over about 0.1 eV, and the mesh of k-points doesn't resolve so few.", "With a gap as narrow as this crystal's, r²SCAN can put the wrong valley lowest, as it does in Ge.", "Through its 7 Se, Sr shares faces with 2 Sr, edges with 3 Sr, 2 Au and 4 Sc, and corners with 2 Sr, 3 Au and 4 Sc. Through its 4 Se, Au shares edges with 2 Sr, 1 Au and 2 Sc, and corners with 3 Sr, 5 Au (Au–Se–Au 95 to 180°) and 2 Sc. Through its 6 Se, Sc shares edges with 4 Sr, 2 Au and 4 Sc, and corners with 4 Sr, 2 Au and 1 Sc (Sc–Se–Sc 180°).", "The formation energy is relative to fcc Sr (ferromagnetic in r²SCAN, unlike the real metal; the moments lower that metal by about 8 meV per Sr atom), fcc Au, hcp Sc (ferromagnetic in r²SCAN, unlike the real metal; the moments lower that metal by about 40 meV per Sc atom) and trigonal Se.", "No lower state came from starting with parallel spins.", "The band gap is direct, at Γ.", "With spin–orbit coupling any gap is at most 0.05 eV.", "In r²SCAN, a gap as narrow as this crystal's is often half the real one, or less."]}, "run_times": {"relaxation_and_ground_state": ["The learned potential PET-MAD, first guess at the structure, which DFT may not use (12 atoms): 12 s on 4 vCPUs (AMD EPYC).", "r²SCAN single point, 3 runs (12 atoms): from 24 s (120 k-points, light settings) to 32 s (36 k-points, spin-polarised) on 4 vCPUs (Intel Xeon), summing to 83 s.", "r²SCAN single point, 3 runs (12 atoms): from 9 s (120 k-points, spin-polarised, light settings) to 21 s (360 k-points) on 16 vCPUs (Intel Xeon), summing to 41 s.", "r²SCAN relaxation, 2 runs (12 atoms): 11 s (80 k-points, 5 steps) and 12 s (150 k-points, 2 steps) on 16 vCPUs (Intel Xeon).", "r²SCAN single point with band energies, 2 runs (12 atoms, 160 k-points): 10 s (bands at 5 k-points) and 23 s (bands at 225 k-points) on 16 vCPUs (Intel Xeon).", "r²SCAN+SOC single point with band energies (12 atoms, 108 k-points, bands at 10 k-points): 20 s on 16 vCPUs (Intel Xeon).", "r²SCAN+SOC single point with density of states (12 atoms, 80 k-points, 640-point k-mesh for the density of states): 8.6 min on 16 vCPUs (Intel Xeon).", "Together these used 2.9 vCPU-hours."]}}